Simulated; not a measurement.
{"formula": "Mn2Fe3Al3", "space_group": "Immm", "property": "electric field gradients and quadrupole couplings", "method": {"name": "r²SCAN", "program": "dft", "known_error": "In our tests on 74 crystals, none a known magnet or with a U, 83 quadrupole couplings lay typically 10% from the measured ones, but small ones can be far off, and in four salts with nearly degenerate d orbitals Fe's Mössbauer splittings were mostly 1.6 to 3 times too large."}, "notes": ["The gradients are for atoms at rest. Vzz is the tensor's principal value of largest size. A coupling is the size of eQVzz/h, for the isotope's tabulated quadrupole moment Q (Stone, IAEA, INDC(NDS)-0833, 2021). A site's number counts its element's sites in the structure's order.", "The gradients are those of the magnetic state, whose order, uneven filling of the orbitals or slight distortion can give a site a gradient or an asymmetry that the structure's symmetry forbids. Where it makes a site's atoms differ, the largest is given. An NQR line leaves out the hyperfine field of that order, which would split it.", "The remaining notes are on the crystal's structure and ground state.", "r²SCAN puts the magnetic metals Cr, Fe and Co too low in energy beside many of their compounds, so one that has been made can seem unstable, most of all where that element is among its competing phases.", "r²SCAN can give a metal moments that are too large, or that the real one lacks, and can choose the wrong order."], "caution": "Some of these results are doubtful; see the notes after them.", "values": {"sites": {"Mn": {"Vzz_1e21_V_per_m2": 1.1, "asymmetry": 0.11, "isotope": "55Mn", "quadrupole_coupling_size_MHz": 8.75, "highest_NQR_line_MHz": 2.62}, "Fe1": {"Vzz_1e21_V_per_m2": 3.45, "asymmetry": 0.1}, "Fe2": {"Vzz_1e21_V_per_m2": -2.77, "asymmetry": 0.76}, "Al1": {"Vzz_1e21_V_per_m2": -1.65, "asymmetry": 0.43, "Vzz_axis": "at 33° to its shortest bond (to Fe)", "isotope": "27Al", "quadrupole_coupling_size_MHz": 5.86, "highest_NQR_line_MHz": 1.7}, "Al2": {"Vzz_1e21_V_per_m2": -0.83, "asymmetry": 0.09, "Vzz_axis": "along a", "isotope": "27Al", "quadrupole_coupling_size_MHz": 2.95, "highest_NQR_line_MHz": 0.884}}}, "structure": {"cell": {"a": 3.842, "b": 3.604, "c": 15.184}, "sites": [["Mn", "4i", 0, 0, 0.246], ["Fe", "2a", 0, 0, 0], ["Fe", "4j", 0.5, 0, 0.3819], ["Al", "2c", 0.5, 0.5, 0], ["Al", "4j", 0.5, 0, 0.1281]], "relaxed_in": "r²SCAN", "starting_structure": "a calculated one from the Alexandria database"}, "ground_state": {"method": "r²SCAN", "program": "dft", "energy_above_hull_meV_per_atom": 63, "magnetic_order": "antiferromagnetic"}, "notes_on_the_results": {"notes": ["By Löwdin's projections, Al1's p orbital along the axis of Vzz holds 1.01 electrons, and the two across it 0.80 each on average; Al2's p orbital along the axis of Vzz holds 0.98 electrons, and the two across it 0.88 each on average. These counts move charge from anions to cations, so they compare only between sites with like neighbours, and to about 0.03 electron. In our tests such counts followed large changes of a gradient, but not always those of about 10%.", "At Mn, Fe1 and Fe2, a coarser mesh of k-points may change the gradient by up to a quarter, or by 0.04 × 10²¹ V/m² where it is small.", "The remaining notes are on the crystal's structure and ground state.", "The crystal's relaxation moved far from the starting structure.", "In its magnetic order, a distortion strains the crystal by up to 0.4% and shifts atoms by up to 0.04 Å, which is averaged out in the structure that is given."]}, "run_times": {"this_property": ["r²SCAN single point with electric field gradients, 2 runs (16 atoms, spin-polarised): 76 s (540 k-points) and 83 s (972 k-points) on 16 vCPUs (AMD EPYC).", "r²SCAN single point (16 atoms, 540 k-points, spin-polarised): 79 s on 16 vCPUs (AMD EPYC).", "Together these used 63 vCPU-minutes."]}}